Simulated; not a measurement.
{"material": "amorphous Zr₅₉Hf₃₅Ti₆ oxide", "family": "amorphous high-κ oxides", "design": {"base": "Zr", "second": "Ti", "second_percent": 6, "third": "Hf", "third_percent": 35, "fourth": null, "fourth_percent": 0, "nitrogen": 0}, "nominal_atomic_percent": {"Hf": 11.67, "O": 66.67, "Ti": 2.0, "Zr": 19.67}, "method": "The learned potential PET-MAD-S 1.6 cooled 6 melts of about 102 atoms (starting temperature 4300 to 4500 K) at 94 to 280 K/ps, with its pressure corrected to DFT's, to 45% of their starting temperature, and then to 300 K in a few ps. r²SCAN+rVV10 then relaxed each glass's atoms and volume at 0 K. Springs kept the hot anions from pairing. So fast a quench leaves more disorder than a real glass has, and the composition may really crystallise or unmix. VASP then calculated the cells in r²SCAN+rVV10 at one k-point, without spin. A cell counts as relaxed if no force is over 0.15 eV/Å. A learned potential proposes how the ions follow a strain or a field, and directions in which it slides are pinned. That can leave one cell's modulus a fifth too high. The moduli are Voigt's averages, an upper bound. Neighbours are counted within 1.32 times the cation's usual distance to its three nearest anions, and their means are over the cations. The mean bond length averages each kind of bond's median. The formation energy is from the elements' crystals and molecules, whose runs had their own cutoff and k-meshes, with no correction. The electrons' responses are plain r²SCAN's. The spectrum is of independent electrons on a finer mesh, with the empty bands raised by HSE06's shift. Tauc's line is fitted where α is 30,000 to 200,000 per cm, and no gap is given where it ends well below the cells' lowest transitions. The index is at 633 nm, from ε∞ in a finite field, with that spectrum's dispersion.", "check_against_measurements": {"summary": "Against measurements on dense films and bulk glasses of oxides and oxynitrides, this method's mean error, and its root-mean-square error in a change, were: density 1% low and 5% (45 cases); Young's modulus 18% low and 21% (29 cases); index 1% high and 3% (34 cases); dielectric constant κ 3% low and 37% (76 cases); Tauc gap 13% low and 23% (31 cases, and 1 with no value). Over amorphous materials of all sorts, they were 1% high and 2% for 50 bond lengths, and 1% high and 13% for 53 coordination numbers. No formation energy or thermal conductivity was compared.", "properties": {"density": {"bar": "met", "least_change_taken_as_resolved": "12%"}, "Young's modulus": {"bar": "missed, with an error in a change of 21% (23% among films), against a bar of 11% and 64% for predicting no change", "least_change_taken_as_resolved": "26%"}, "refractive index": {"bar": "missed, with an error in a change of 4.1% among films, against a bar of 3.5% and 19% for predicting no change", "least_change_taken_as_resolved": "7%"}, "dielectric constant κ": {"bar": "missed, with an error in a change of 37% (45% among films), against a bar of 15% and 90% for predicting no change", "least_change_taken_as_resolved": "57%"}, "Tauc gap": {"bar": "missed, with an error in a change of 23%, against a bar of 9% and 39% for predicting no change", "least_change_taken_as_resolved": "26%"}, "mean bond length": {"bar": "missed, with an error in a change of 2.7% among films, against a bar of 2% and 22% for predicting no change", "least_change_taken_as_resolved": "4%"}, "mean coordination number": {"bar": "missed, with an error in a change of 13% (15% among films), against a bar of 10% and 69% for predicting no change", "least_change_taken_as_resolved": "17%"}}}, "known_limit": "In the comparison with measurements, five of nine films with much La or Zr had a calculated κ of 1.6 to 1.8 times the measured one, though two of LaLuO₃ had a third too little. So a rise in κ that comes from adding either may not be real.", "density_g_per_cm3": {"mean": 6.714, "standard_error": 0.046, "cells": 6}, "youngs_modulus_gpa": {"mean": 134.027, "standard_error": 6.411, "cells": 6}, "refractive_index": {"mean": 2.168, "standard_error": 0.005, "cells": 4}, "static_dielectric_constant": {"mean": 22.523, "standard_error": 0.153, "cells": 4}, "tauc_gap_ev": {"mean": 4.639, "standard_error": 0.082, "cells": 4}, "mean_coordination": {"mean": 6.394, "standard_error": 0.056, "cells": 6}, "mean_bond_length_angstrom": {"mean": 2.109, "standard_error": 0.005, "cells": 6}, "formation_energy_ev_per_atom": {"mean": -3.651, "standard_error": 0.003, "cells": 6}, "reuss_lower_bound_on_youngs_modulus_gpa": 122.165, "neighbours": {"Hf": {"O": {"number": 6.423, "median_distance_angstrom": 2.104}}, "O": {"Hf": {"number": 1.123, "median_distance_angstrom": 2.104}, "Ti": {"number": 0.165, "median_distance_angstrom": 1.924}, "Zr": {"number": 1.909, "median_distance_angstrom": 2.127}}, "Ti": {"O": {"number": 5.583, "median_distance_angstrom": 1.924}}, "Zr": {"O": {"number": 6.458, "median_distance_angstrom": 2.127}}}, "spectrum": {"note": "Near and below the gap it includes the defect states that so fast a quench leaves.", "photon_energy_ev": [3.6, 4.1, 4.6, 5.1, 5.6, 6.1, 6.6, 7.1, 7.6], "epsilon_2": [0.0, 0.001, 0.009, 0.213, 0.767, 1.676, 2.942, 4.388, 5.322]}, "notes_on_the_results": {"remarks": ["1 of the 6 melts showed Bragg peaks at first, and ended amorphous only when cooled again, faster.", "HSE06's highest filled and lowest empty levels at Γ, which may be a defect's, lie 4.84, 4.57, 4.06, 4.62 eV apart in the cells. It puts the six levels on each side of the gap 1.21 eV further apart, on average, than r²SCAN does.", "Tauc's line is fitted to the cells' mean r²SCAN spectrum of independent electrons, raised by that much, where α is 30,000 to 200,000 cm⁻¹. α first reaches 10,000 cm⁻¹ at 4.90 eV and 100,000 cm⁻¹ at 5.75 eV.", "The cells' own indices are 2.155, 2.168, 2.176, 2.174, and those cells' mean density is 6.775 g/cm³."]}, "run_times": ["melt and quench on the learned potential PET-MAD-S 1.6 (with VASP's single points, to correct its pressure), 6 runs (99 to 102 atoms): 6,862 to 10,699 s each on 4 vCPUs (AMD EPYC).", "r²SCAN+rVV10 relaxation in VASP, 6 runs (99 to 102 atoms): 423 to 1,552 s each on 16 vCPUs (AMD EPYC, Intel Xeon).", "r²SCAN response to a field in VASP, 4 runs (102 atoms): 954 to 4,270 s each on 16 vCPUs (AMD EPYC, Intel Xeon).", "r²SCAN+rVV10 force constants in VASP, 4 runs (102 atoms): 329 to 963 s each on 16 vCPUs (AMD EPYC, Intel Xeon).", "r²SCAN+rVV10 elastic constants in VASP, 6 runs (99 to 102 atoms): 505 to 2,204 s each on 16 vCPUs (AMD EPYC).", "HSE06 levels in VASP, 4 runs (102 atoms): 209 to 333 s each on 16 vCPUs (AMD EPYC, Intel Xeon).", "r²SCAN optical spectrum in VASP, 4 runs (102 atoms): 665 to 1,056 s each on 16 vCPUs (AMD EPYC, Intel Xeon)."]}